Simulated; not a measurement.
{"formula": "AgIO3", "space_group": "Pbca", "property": "a U for most anions' p and metals' d shells, and the gap", "method": {"name": "ACBN0, starting from the crystal as relaxed in r²SCAN+rVV10", "program": "Octopus 16.4; Quantum ESPRESSO 7.5", "run_in": "PBEsol+U by ACBN0", "as_run": ["Octopus calculated a U, less its J, for each shell below, from its own orbitals and occupations by ACBN0, self-consistently in PBEsol, without spin or spin–orbit coupling and with no atom moved."], "by_quantity": ["band gap: PBEsol with ACBN0's U's"], "in_general": "ACBN0 gives most anions' p shells and most metals' filled or filling d shells a U, from their Hartree–Fock energy, self-consistently in PBEsol without spin–orbit coupling. Its orbitals aren't orthogonalised, which can change gaps by 1 eV. A magnet starts from its ground state's order, and its orbitals' states aren't searched. On 67 crystals, four magnetic, our tests missed measured gaps by 0.5 eV on average, and by up to 2.4. Octopus calculates the U's and the bands, and Quantum ESPRESSO checks the gap with the same U's. Our own scripts read the gaps from them."}, "notes": ["Octopus calculated a U, less its J, for each shell below, from its own orbitals and occupations by ACBN0, self-consistently in PBEsol, without spin or spin–orbit coupling and with no atom moved.", "The band edges were sought on the k-mesh, and at the ground state's own edges and nearest valleys."], "values": {"band_gap_by_ACBN0_in_eV": 3.14, "mean_U_of_the_most_electronegative_anion's_p_shell_by_ACBN0_in_eV": 4.5}, "structure": {"cell": {"a": 5.367, "b": 7.411, "c": 15.127}, "sites": [["Ag", "8c", 0.2399, 0.1543, 0.2109], ["I", "8c", 0.2243, 0.5969, 0.9189], ["O", "8c", 0.0133, 0.7099, 0.4137], ["O", "8c", 0.0164, 0.5778, 0.0878], ["O", "8c", 0.1719, 0.0968, 0.8037]], "relaxed_in": "r²SCAN+rVV10", "starting_structure": "a calculated one from the Materials Project"}, "notes_on_the_results": {"notes": ["Hubbard U: Ag 4d 3.12, I 5p 0.52, O1 2p 4.40, O2 2p 4.49 and O3 2p 4.58 eV. No other shell gets one. A state counts towards a U by its share on that shell, so the U is smaller, often by half, where the shell's band mixes with another.", "Band gap: those U's give 3.14 eV (Quantum ESPRESSO, which checks it, gives 3.13 eV). It is indirect, and the least direct one is 3.20 eV. In plain PBEsol, on the same structure, the gap is 2.26 eV."]}, "run_times": {"this_calculation": ["Octopus, PBEsol ACBN0 self-consistent DFT+U ground state with a second run without U (40 atoms, 16 k-points, 32×44×90 real-space grid): 3.6 h on 32 vCPUs (Intel Xeon)."]}}